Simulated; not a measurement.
{"material": "P6/mmm VB₂(10-11) on P4₂/nmc Nb₄O₅(100)", "family": "joints between two conductors", "design": {"substrate": "Nb4O5", "film": "VB2", "fit": 1}, "method": "One abrupt interface between two stoichiometric slabs in vacuum, at 0 K, with the film strained to the substrate. Indices are on the axes of each space group's standard setting. Each crystal was relaxed beforehand in r²SCAN+rVV10 in VASP. The learned potential PET-MAD ranked its faces and endings, and with D3 chose the arrangement, and but for magnetic metals and some other magnets set the film's thinning and inner displacements and each slab's far face, which DFT holds as they are. r²SCAN+rVV10 in our DFT code (PAW, 480 eV, dipole correction) relaxed up to 6 Å on each side of the interface, and the same atoms of each slab alone, for up to three pairs of endings. The values are those of the pair with the highest work of separation less the cost of its two cuts, which is the potential's less what the bare slabs gain in DFT.", "check_against_measurements": {"summary": "The works were compared with published values for 30 pairs. The 6 pairs of solid elements, whose values rest on estimated surface energies, were 0.27 J/m² off (root mean square), but the 24 of a metal on a carbide, nitride or boride, mostly measured as liquid drops and then raised by 28% (the median by which the solid metals' calculated surface energies exceed their liquids' measured surface tensions), were 1.3 J/m² too high on average, and their differences hardly beat predicting none (1.15 against 1.26 J/m²). The work functions of 41 faces, nearly all of elements, were 0.31 eV off, and 0.11 eV too low on average. Works between other compounds, and the distance, are unchecked. About a fifth of the library was added after this comparison: most of its magnets, ordered alloys and semimetals, every crystal of over 24 atoms, and those with Pr, Nd or a noble gas.", "properties": {"work of separation": {"bar": "missed, with an error in a change of 1.18 J/m², against a bar of 0.45 and 1.44 for predicting no change", "least_change_taken_as_resolved": "1.45 J/m²"}, "contact potential": {"bar": "missed, with an error in a change of 0.41 eV, against a bar of 0.30 and 0.82 for predicting no change", "least_change_taken_as_resolved": "0.45 eV"}}}, "warnings": ["Nothing tests how far the two crystals would react in time, or whether this interface could be grown. Other faces, endings or oxygen contents can give very different values."], "caution": "Some of these results are doubtful; see the notes after them.", "substrate": {"formula": "Nb4O5", "space_group": "P4_2/nmc", "lattice_lengths_A": [6.645, 6.645, 4.8], "face": "(100)", "cells_in_the_ending": 1, "outer_planes_before_relaxing": "Nb₂O, NbO₂ at 1.4 Å, NbO₂ at 1.9 Å", "on_the_relaxed_bare_face": "each element's outermost atom lies at a depth of 0.0 Å for O and 1.1 Å for Nb", "bare_work_function_eV": 4.24}, "film": {"formula": "VB2", "space_group": "P6/mmm", "lattice_lengths_A": [2.986, 2.986, 3.008], "face": "(10-11)", "cells_in_the_ending": 1, "outer_planes_before_relaxing": "B, V at 0.3 Å, B at 0.7 Å, B at 2.0 Å", "on_the_relaxed_bare_face": "each element's outermost atom lies at a depth of 0.0 Å for B and 0.4 Å for V", "note": "The lattice lengths are the unstrained crystal's, and the bare levels the strained film's.", "bare_work_function_eV": 4.74}, "fit": "8 cells of VB₂(10-11) on 3 of Nb₄O₅(100), with [10-1-2] along [01-1], in 95.7 Å² and 252 atoms; the film is strained by +3.5% and −2.4% in the plane and +0.0% along its normal", "values": {"work_of_separation_J_per_m2": 3.33, "shortest_distance_across_A": 2.05, "contact_potential_eV": 0.5}, "standard_errors": {}, "definitions": {"work_of_separation_J_per_m2": "The energy to part the interface into two relaxed slabs, with the film still strained.", "shortest_distance_across_A": "The shortest distance between an atom of the substrate and one of the film.", "contact_potential_eV": "The film's work function less the substrate's, on the bare faces that join."}, "search": ["the learned potential PET-MAD, with D3's dispersion, relaxed 48 placings of 3 pairs of endings, and has a work of separation of 3.63 J/m² for this one", "Nb₄O₅ ends, before relaxing and in one cell of its face, in Nb₂O, NbO₂ at 1.4 Å, NbO₂ at 1.9 Å", "VB₂ ends, before relaxing and in one cell of its face, in B, V at 0.3 Å, B at 0.7 Å, B at 2.0 Å"], "other_endings": [], "bonding": "shortest distance across 2.05 Å (V–O, the film's atom first); contacts within 1.17 times their covalent radii and 0.7 Å of both atoms' shortest: V–O 2.1 per nm² at 2.05–2.11 Å, B–Nb 19.9 per nm² at 2.19–2.84 Å, V–Nb 7.3 per nm² at 2.63–3.01 Å", "structure": {"cell_A": [[4.8, 6.645, 0.0], [-9.6, 6.645, 0.0], [0.0, 0.0, 38.4]], "symbols": "Nb O O O O Nb Nb Nb O Nb O O O O Nb Nb Nb O Nb O O O O Nb Nb Nb O Nb O O O O Nb Nb Nb O Nb O O O O Nb Nb Nb O Nb O O O O Nb Nb Nb O Nb O O O O Nb Nb Nb O Nb O O O O Nb Nb Nb O Nb O O O O Nb Nb Nb O Nb O O O O Nb Nb Nb O Nb O O O O Nb Nb Nb O Nb O O O O Nb Nb Nb O B V B B V B B V B B V B B V B B V B B V B B V B B V B B V B B V B B V B B V B B V B B V B B V B B V B B V B B V B B V B B V B B V B B V B B V B B V B B V B B V B B V B B V B B V B B V B B V B B V B B V B B V B B V B B V B B V B B V B B V B B V B B V B B V B B V B B V B B V B B V B B V B", "substrate_atoms": 108, "positions_from_the_learned_potential_A": [[-0.97, 9.97, 7.56], [-4.88, 8.2, 7.24], [-4.87, 11.73, 7.23], [-2.4, 8.58, 7.7], [-2.4, 11.35, 7.71], [-1.38, 6.64, 7.83], [-3.77, 11.95, 9.05], [-3.77, 7.98, 9.05], [-4.77, 9.96, 9.18], [-1.39, 6.65, 10.45], [-2.39, 8.53, 10.53], [-2.39, 11.41, 10.53], [-4.79, 8.08, 10.99], [-4.79, 11.86, 10.99], [-1.01, 9.97, 11.13], [-3.38, 11.33, 12.42], [-3.38, 8.61, 12.42], [-2.4, 6.64, 12.42], [-0.98, 9.97, 13.78], [-4.8, 8.06, 13.84], [-4.8, 11.87, 13.84], [-2.4, 8.55, 14.29], [-2.41, 11.38, 14.33], [-1.41, 6.65, 14.33], [-3.8, 11.92, 15.8], [-3.81, 8.05, 15.72], [-4.85, 10.01, 15.83], [-1.37, 6.67, 17.01], [-2.32, 8.66, 17.02], [-2.32, 11.43, 17.17], [-4.77, 8.14, 17.6], [-4.81, 11.85, 17.75], [-0.92, 9.96, 17.83], [-3.2, 11.9, 19.11], [-3.28, 8.58, 19.0], [-2.65, 6.7, 18.57], [-5.77, 9.97, 7.56], [-0.08, 1.56, 7.24], [-0.07, 5.09, 7.23], [-7.2, 8.58, 7.7], [2.4, 4.71, 7.71], [-6.18, 6.64, 7.83], [1.03, 5.3, 9.05], [-8.57, 7.98, 9.05], [0.03, 3.32, 9.18], [-6.19, 6.65, 10.45], [-7.19, 8.53, 10.53], [2.41, 4.76, 10.53], [0.01, 1.43, 10.99], [0.01, 5.21, 10.99], [-5.81, 9.97, 11.13], [1.42, 4.68, 12.42], [1.42, 1.96, 12.42], [-7.2, 6.64, 12.42], [-5.78, 9.97, 13.78], [0.0, 1.42, 13.84], [0.0, 5.23, 13.84], [-7.21, 8.54, 14.31], [2.4, 4.73, 14.32], [-6.23, 6.64, 14.33], [0.99, 5.26, 15.75], [0.98, 1.37, 15.74], [-0.1, 3.31, 15.83], [-6.13, 6.67, 17.03], [-7.1, 8.63, 17.01], [2.42, 4.7, 17.19], [-0.07, 1.44, 17.66], [-0.04, 5.21, 17.63], [-5.73, 9.96, 17.88], [1.34, 4.64, 19.07], [-8.07, 8.24, 18.84], [-6.57, 6.89, 19.09], [-0.97, 3.32, 7.56], [-0.08, 8.2, 7.24], [-4.87, 5.09, 7.23], [-2.4, 1.93, 7.7], [-2.4, 4.71, 7.71], [3.42, 6.64, 7.83], [-3.77, 5.3, 9.05], [1.03, 7.98, 9.05], [-4.77, 3.32, 9.18], [3.41, 6.65, 10.45], [-2.39, 1.88, 10.53], [-2.39, 4.76, 10.53], [0.01, 8.08, 10.99], [-4.79, 5.21, 10.99], [-1.01, 3.32, 11.13], [-3.38, 4.68, 12.42], [1.42, 8.61, 12.42], [2.4, 6.64, 12.42], [-0.98, 3.32, 13.78], [-0.0, 8.06, 13.84], [-4.8, 5.23, 13.84], [-2.4, 1.89, 14.32], [-2.4, 4.75, 14.3], [3.38, 6.63, 14.38], [-3.83, 5.26, 15.72], [0.98, 8.01, 15.75], [-0.12, 9.97, 15.85], [3.35, 6.62, 17.11], [-2.37, 1.89, 17.11], [-2.32, 4.71, 16.95], [0.01, 8.08, 17.65], [-4.77, 5.18, 17.66], [-1.01, 3.33, 17.8], [-3.2, 4.86, 18.94], [1.5, 8.61, 19.08], [2.06, 6.59, 19.02], [2.6, 7.61, 31.17], [-0.77, 2.97, 30.75], [-3.01, 2.35, 30.73], [-2.38, 3.23, 29.25], [2.6, 7.62, 28.88], [-0.83, 2.88, 28.59], [1.04, 7.96, 27.28], [-2.39, 3.2, 26.96], [2.58, 7.6, 26.63], [-1.54, 1.89, 25.33], [1.03, 7.94, 25.01], [-2.41, 3.19, 24.68], [1.88, 6.62, 23.38], [-1.56, 1.87, 23.06], [1.01, 7.92, 22.71], [-3.13, 2.21, 21.38], [1.85, 6.59, 21.09], [-1.55, 1.89, 20.73], [0.2, 9.27, 31.17], [-3.17, 4.63, 30.75], [-5.41, 4.01, 30.73], [-4.78, 4.89, 29.25], [0.2, 9.29, 28.88], [-3.23, 4.54, 28.59], [-1.36, 9.62, 27.28], [-4.79, 4.87, 26.96], [0.18, 9.26, 26.63], [-3.94, 3.55, 25.33], [-1.37, 9.6, 25.03], [-4.8, 4.86, 24.68], [-0.53, 8.26, 23.39], [-3.95, 3.53, 23.07], [-1.38, 9.58, 22.78], [-5.52, 3.84, 21.46], [-0.58, 8.24, 21.19], [-4.07, 3.51, 20.63], [-1.0, 5.12, 31.17], [0.43, 7.12, 30.75], [-1.81, 6.5, 30.73], [-1.18, 7.38, 29.25], [-1.0, 5.13, 28.88], [0.37, 7.03, 28.59], [-2.56, 5.47, 27.28], [-1.19, 7.36, 26.96], [-1.02, 5.11, 26.63], [-0.34, 6.04, 25.33], [-2.57, 5.45, 25.01], [-1.21, 7.34, 24.68], [-1.73, 4.12, 23.38], [-0.34, 6.01, 23.06], [-2.58, 5.42, 22.7], [-1.91, 6.31, 21.28], [-1.7, 4.05, 21.13], [-0.33, 6.0, 20.77], [-2.2, 10.93, 31.17], [-5.57, 6.29, 30.75], [-7.81, 5.67, 30.73], [-7.18, 6.55, 29.25], [-2.2, 10.95, 28.88], [-5.63, 6.2, 28.59], [-3.76, 11.28, 27.28], [-7.19, 6.53, 26.96], [-2.22, 10.92, 26.63], [-6.34, 5.21, 25.33], [-3.78, 11.27, 25.02], [-7.21, 6.52, 24.68], [-2.93, 9.94, 23.42], [-6.37, 5.2, 23.1], [-3.81, 11.24, 22.75], [-7.94, 5.52, 21.43], [-2.92, 9.96, 21.24], [-6.37, 5.13, 20.87], [-3.4, 6.78, 31.17], [-1.97, 8.78, 30.75], [-4.21, 8.16, 30.73], [-3.58, 9.04, 29.25], [-3.4, 6.79, 28.88], [-2.03, 8.69, 28.59], [-4.96, 7.13, 27.28], [-3.59, 9.02, 26.96], [-3.42, 6.77, 26.63], [-2.74, 7.7, 25.33], [-4.98, 7.11, 25.01], [-3.62, 9.0, 24.68], [-4.13, 5.8, 23.38], [-2.78, 7.69, 23.09], [-5.0, 7.14, 22.69], [-4.38, 8.05, 21.23], [-4.18, 5.74, 21.26], [-2.74, 7.72, 20.95], [-4.6, 12.59, 31.17], [-7.97, 7.95, 30.75], [-0.61, 0.69, 30.73], [0.02, 1.56, 29.25], [-4.6, 12.61, 28.88], [-8.03, 7.86, 28.59], [3.44, 6.3, 27.28], [0.01, 1.54, 26.96], [-4.62, 12.58, 26.63], [-8.74, 6.87, 25.33], [3.42, 6.28, 25.01], [-0.01, 1.53, 24.68], [-5.36, 11.58, 23.37], [-8.76, 6.87, 23.05], [3.41, 6.27, 22.71], [-0.74, 0.54, 21.33], [-5.35, 11.55, 21.18], [-8.85, 6.8, 20.66], [-5.8, 8.44, 31.17], [-4.37, 10.44, 30.75], [-6.61, 9.82, 30.73], [-5.98, 10.7, 29.25], [-5.8, 8.46, 28.88], [-4.43, 10.35, 28.59], [-7.36, 8.79, 27.28], [-5.99, 10.68, 26.96], [-5.82, 8.43, 26.63], [-5.14, 9.36, 25.33], [-7.38, 8.77, 25.01], [-6.01, 10.66, 24.69], [-6.53, 7.46, 23.37], [-5.15, 9.35, 23.08], [-7.39, 8.74, 22.7], [-6.71, 9.8, 20.06], [-6.59, 7.33, 21.09], [-5.04, 9.43, 20.31], [1.4, 3.46, 31.17], [2.83, 5.46, 30.75], [0.59, 4.84, 30.73], [1.23, 5.72, 29.25], [1.4, 3.47, 28.88], [2.77, 5.37, 28.59], [-0.16, 3.8, 27.28], [1.21, 5.7, 26.96], [1.38, 3.44, 26.63], [2.06, 4.38, 25.33], [-0.17, 3.78, 25.01], [1.19, 5.69, 24.68], [0.68, 2.45, 23.38], [2.03, 4.35, 23.13], [-0.19, 3.77, 22.73], [0.52, 4.67, 21.38], [0.69, 2.45, 21.18], [2.15, 4.31, 21.07]], "relaxed_positions_A": [[-0.97, 9.97, 7.56], [-4.88, 8.2, 7.24], [-4.87, 11.73, 7.23], [-2.4, 8.58, 7.7], [-2.4, 11.35, 7.71], [-1.38, 6.64, 7.83], [-3.77, 11.95, 9.05], [-3.77, 7.98, 9.05], [-4.77, 9.96, 9.18], [-1.39, 6.65, 10.45], [-2.39, 8.53, 10.53], [-2.39, 11.41, 10.53], [-4.79, 8.08, 10.99], [-4.79, 11.86, 10.99], [-1.01, 9.97, 11.13], [-3.38, 11.33, 12.42], [-3.38, 8.61, 12.42], [-2.4, 6.64, 12.42], [-0.98, 9.97, 13.78], [-4.8, 8.06, 13.84], [-4.8, 11.87, 13.84], [-2.39, 8.55, 14.3], [-2.4, 11.38, 14.34], [-1.41, 6.65, 14.36], [-3.77, 11.94, 15.79], [-3.79, 8.06, 15.73], [-4.83, 10.02, 15.83], [-1.31, 6.69, 17.05], [-2.31, 8.72, 17.03], [-2.29, 11.46, 17.2], [-4.75, 8.16, 17.61], [-4.8, 11.89, 17.69], [-0.89, 10.0, 17.86], [-3.25, 11.83, 19.1], [-3.26, 8.63, 18.97], [-2.66, 6.76, 18.51], [-5.77, 9.97, 7.56], [-0.08, 1.56, 7.24], [-0.07, 5.09, 7.23], [-7.2, 8.58, 7.7], [2.4, 4.71, 7.71], [-6.18, 6.64, 7.83], [1.03, 5.3, 9.05], [-8.57, 7.98, 9.05], [0.03, 3.32, 9.18], [-6.19, 6.65, 10.45], [-7.19, 8.53, 10.53], [2.41, 4.76, 10.53], [0.01, 1.43, 10.99], [0.01, 5.21, 10.99], [-5.81, 9.97, 11.13], [1.42, 4.68, 12.42], [1.42, 1.96, 12.42], [-7.2, 6.64, 12.42], [-5.78, 9.97, 13.78], [0.0, 1.42, 13.84], [0.0, 5.23, 13.84], [-7.2, 8.54, 14.32], [2.4, 4.74, 14.33], [-6.22, 6.64, 14.35], [0.99, 5.26, 15.76], [1.0, 1.37, 15.74], [-0.07, 3.31, 15.83], [-6.08, 6.68, 17.06], [-7.08, 8.62, 17.04], [2.42, 4.71, 17.2], [-0.06, 1.42, 17.66], [-0.01, 5.22, 17.65], [-5.7, 9.99, 17.87], [1.37, 4.68, 19.08], [-8.08, 8.19, 18.84], [-6.58, 6.9, 19.1], [-0.97, 3.32, 7.56], [-0.08, 8.2, 7.24], [-4.87, 5.09, 7.23], [-2.4, 1.93, 7.7], [-2.4, 4.71, 7.71], [3.42, 6.64, 7.83], [-3.77, 5.3, 9.05], [1.03, 7.98, 9.05], [-4.77, 3.32, 9.18], [3.41, 6.65, 10.45], [-2.39, 1.88, 10.53], [-2.39, 4.76, 10.53], [0.01, 8.08, 10.99], [-4.79, 5.21, 10.99], [-1.01, 3.32, 11.13], [-3.38, 4.68, 12.42], [1.42, 8.61, 12.42], [2.4, 6.64, 12.42], [-0.98, 3.32, 13.78], [0.0, 8.06, 13.84], [-4.8, 5.23, 13.84], [-2.39, 1.89, 14.32], [-2.4, 4.75, 14.31], [3.38, 6.63, 14.39], [-3.81, 5.28, 15.74], [0.99, 8.02, 15.74], [-0.07, 9.98, 15.87], [3.36, 6.62, 17.1], [-2.37, 1.89, 17.1], [-2.3, 4.73, 16.98], [0.05, 8.09, 17.66], [-4.73, 5.2, 17.72], [-1.0, 3.31, 17.82], [-3.09, 4.91, 19.0], [1.55, 8.62, 19.08], [2.09, 6.6, 19.01], [2.6, 7.58, 31.2], [-0.77, 2.94, 30.79], [-3.01, 2.32, 30.76], [-2.38, 3.2, 29.29], [2.6, 7.6, 28.92], [-0.83, 2.85, 28.62], [1.04, 7.93, 27.32], [-2.39, 3.18, 26.99], [2.58, 7.57, 26.66], [-1.54, 1.86, 25.36], [1.02, 7.91, 25.04], [-2.41, 3.16, 24.7], [1.86, 6.59, 23.4], [-1.57, 1.83, 23.08], [1.0, 7.89, 22.72], [-3.13, 2.18, 21.4], [1.82, 6.54, 21.09], [-1.55, 1.86, 20.77], [0.2, 9.25, 31.2], [-3.17, 4.6, 30.79], [-5.41, 3.98, 30.76], [-4.78, 4.86, 29.29], [0.2, 9.26, 28.92], [-3.23, 4.51, 28.62], [-1.36, 9.59, 27.32], [-4.79, 4.84, 26.99], [0.18, 9.23, 26.66], [-3.94, 3.52, 25.36], [-1.37, 9.57, 25.05], [-4.8, 4.83, 24.71], [-0.54, 8.23, 23.4], [-3.96, 3.5, 23.07], [-1.39, 9.55, 22.78], [-5.53, 3.8, 21.43], [-0.58, 8.21, 21.2], [-4.06, 3.47, 20.65], [-1.0, 5.09, 31.2], [0.43, 7.1, 30.79], [-1.81, 6.48, 30.76], [-1.18, 7.35, 29.29], [-1.0, 5.11, 28.92], [0.37, 7.0, 28.62], [-2.56, 5.44, 27.32], [-1.19, 7.33, 26.99], [-1.02, 5.08, 26.66], [-0.34, 6.01, 25.36], [-2.57, 5.43, 25.03], [-1.21, 7.31, 24.7], [-1.74, 4.1, 23.4], [-0.36, 5.98, 23.06], [-2.6, 5.39, 22.7], [-1.94, 6.25, 21.22], [-1.74, 4.01, 21.16], [-0.35, 5.94, 20.75], [-2.2, 10.91, 31.2], [-5.57, 6.26, 30.79], [-7.81, 5.64, 30.76], [-7.18, 6.52, 29.29], [-2.2, 10.92, 28.92], [-5.63, 6.17, 28.62], [-3.76, 11.25, 27.32], [-7.19, 6.5, 26.99], [-2.22, 10.89, 26.66], [-6.34, 5.18, 25.36], [-3.78, 11.24, 25.04], [-7.21, 6.49, 24.7], [-2.93, 9.92, 23.43], [-6.38, 5.16, 23.11], [-3.82, 11.21, 22.76], [-7.96, 5.48, 21.42], [-2.94, 9.9, 21.26], [-6.39, 5.09, 20.87], [-3.4, 6.75, 31.2], [-1.97, 8.76, 30.79], [-4.21, 8.14, 30.76], [-3.58, 9.01, 29.29], [-3.4, 6.77, 28.92], [-2.03, 8.67, 28.62], [-4.96, 7.1, 27.32], [-3.59, 8.99, 26.99], [-3.42, 6.74, 26.66], [-2.74, 7.67, 25.36], [-4.99, 7.08, 25.04], [-3.62, 8.97, 24.7], [-4.14, 5.77, 23.4], [-2.79, 7.65, 23.09], [-5.01, 7.1, 22.7], [-4.39, 8.01, 21.25], [-4.21, 5.69, 21.26], [-2.76, 7.67, 20.92], [-4.6, 12.57, 31.2], [-7.97, 7.93, 30.79], [-0.61, 0.66, 30.76], [0.02, 1.54, 29.29], [-4.6, 12.58, 28.92], [-8.03, 7.84, 28.62], [3.44, 6.27, 27.32], [0.01, 1.52, 26.99], [-4.62, 12.56, 26.66], [-8.75, 6.84, 25.36], [3.42, 6.25, 25.04], [-0.01, 1.5, 24.7], [-5.37, 11.55, 23.38], [-8.78, 6.83, 23.05], [3.39, 6.24, 22.72], [-0.76, 0.49, 21.34], [-5.39, 11.5, 21.19], [-8.88, 6.74, 20.65], [-5.8, 8.42, 31.2], [-4.37, 10.42, 30.79], [-6.61, 9.8, 30.76], [-5.98, 10.68, 29.29], [-5.8, 8.43, 28.92], [-4.43, 10.33, 28.62], [-7.36, 8.76, 27.32], [-5.99, 10.65, 26.99], [-5.82, 8.4, 26.66], [-5.14, 9.34, 25.36], [-7.37, 8.75, 25.03], [-6.01, 10.63, 24.7], [-6.53, 7.43, 23.39], [-5.15, 9.3, 23.09], [-7.39, 8.71, 22.7], [-6.69, 9.79, 20.08], [-6.6, 7.29, 21.11], [-5.06, 9.4, 20.38], [1.4, 3.43, 31.2], [2.83, 5.43, 30.79], [0.59, 4.81, 30.76], [1.22, 5.69, 29.29], [1.4, 3.45, 28.92], [2.77, 5.34, 28.62], [-0.16, 3.78, 27.32], [1.21, 5.67, 26.99], [1.38, 3.42, 26.66], [2.06, 4.35, 25.36], [-0.19, 3.75, 25.04], [1.18, 5.65, 24.7], [0.67, 2.42, 23.39], [2.02, 4.32, 23.14], [-0.19, 3.73, 22.75], [0.5, 4.63, 21.41], [0.67, 2.39, 21.18], [2.12, 4.26, 21.09]], "largest_force_eV_per_A": 0.057}, "notes_on_the_results": {"warnings": ["The joined cell has rearranged, moving an atom of B in VB₂ by 1.4 Å, and another search could end elsewhere.", "Alone, the slab of Nb₄O₅ has rearranged, moving an atom of O by 1.3 Å. Its bare levels are that slab's, and the work is measured against it."]}, "run_times": ["structure search with the learned potential PET-MAD and D3 (252 atoms): 725 s on 16 vCPUs (AMD EPYC).", "r²SCAN+rVV10 relaxation of a slab in our DFT code, 3 runs (108 to 252 atoms): 78 to 759 s each on 16 vCPUs (AMD EPYC, Intel Xeon).", "r²SCAN+rVV10 single point of a slab in our DFT code (252 atoms): 269 s on 60 vCPUs (Intel Xeon).", "r²SCAN+rVV10 single point of a slab in our DFT code, 2 runs (108 to 144 atoms): 112 to 230 s each on 16 vCPUs (AMD EPYC, Intel Xeon)."]}